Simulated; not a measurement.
{"formula": "Ag2SnSe2S", "space_group": "Cmc2_1", "property": "relaxed structure and formation energy", "method": {"name": "r²SCAN+rVV10", "program": "dft", "known_error": "On compounds with a large volume per atom in our tests, it missed measured formation enthalpies by 0.06 eV per atom and volumes by 1.7% on average. Its competing phases and elements may have used any of our builds. Put on one zero, their energies agreed within 0.13 meV per atom in nine of ten, but about one magnetic run in fifty ended in another state."}, "notes": ["The values with spin–orbit coupling rest on a further run, with no atom moved. All the others leave it out.", "The hull is built from a list of measured and predicted phases of these elements, in the same method. Most of those were relaxed by a learned potential and then loosely by DFT, which in a few left the potential's cell as it was.", "In our tests the cohesive energies of 22 transition metals missed by 0.4 eV per atom on average, and a compound carries its elements' errors in proportion.", "The formation energy is relative to fcc Ag, grey Sn, trigonal Se and orthorhombic S₈.", "Our list of phases has no other structure of this formula, so none was compared.", "r²SCAN+rVV10 puts Cu's and Ag's filled d levels too high, so such a compound's gap is typically 0.6 to 1.1 eV too narrow, and can close."], "caution": "Some of these results are doubtful; see the notes after them.", "structure": {"cell": {"a": 12.493, "b": 7.324, "c": 6.826}, "sites": [["Ag", "8b", 0.1465, 0.1598, 0], ["Sn", "4a", 0, 0.3315, 0.4779], ["Se", "8b", 0.1699, 0.178, 0.3801], ["S", "4a", 0, 0.3517, 0.8466]], "relaxed_in": "r²SCAN+rVV10", "before_relaxation": {"source": "a calculated one from the Alexandria database", "space_group": "Cmc2_1", "cell": {"a": 12.804, "b": 7.389, "c": 6.936}, "sites": [["Ag", "8b", 0.153, 0.1646, 0], ["Sn", "4a", 0, 0.3339, 0.4832], ["Se", "8b", 0.1672, 0.1769, 0.3806], ["S", "4a", 0, 0.3469, 0.853]]}}, "values": {"formation_energy_eV_per_atom": -0.266, "energy_above_hull_meV_per_atom": 39, "cohesive_energy_eV_per_atom": 3.31, "band_gap_eV": 0.23, "gap_is_direct": false, "least_direct_gap_eV": 0.32, "density_g_per_cm3": 5.58, "volume_Å3_per_atom": 26.03, "magnetic_order": "none", "formation_energy_with_spin_orbit_eV_per_atom": -0.262, "band_gap_with_spin_orbit_eV": 0.22, "least_direct_gap_with_spin_orbit_eV": 0.29, "dimensions_of_bonding": 3, "is_polar": true, "nearest_neighbours_Å": {"Sn–S": 2.49, "Sn–Se": 2.49, "Ag–S": 2.53}, "neighbours": {"Ag": "1 S at 2.53 Å and 3 Se (1 at 2.61, 1 at 2.62 and 1 at 2.71 Å) [AgSSe₃ tetrahedron, angles 101 to 118°]", "Sn": "2 S at 2.49 and 2.52 Å and 2 Se at 2.49 Å [SnS₂Se₂ tetrahedron, angles 107 to 117°]", "Se": "1 Sn at 2.49 Å and 3 Ag (1 at 2.61, 1 at 2.62 and 1 at 2.71 Å)", "S": "2 Sn at 2.49 and 2.52 Å and 2 Ag at 2.53 Å"}, "shortest_distances_of_other_pairs_Å": {"Ag–Ag": 3.66, "Ag–Sn": 3.95}, "lowest_mixture_of_other_formulas": [{"formula": "Ag8SnSe6", "space_group": "Pmn2_1", "share_of_atoms": 0.625, "formation_energy_eV_per_atom": -0.191, "structure_is_from": "the Materials Project"}, {"formula": "SnS2", "space_group": "P-3m1", "share_of_atoms": 0.25, "formation_energy_eV_per_atom": -0.521, "structure_is_from": "the Materials Project"}, {"formula": "SnSe2", "space_group": "P-3m1", "share_of_atoms": 0.125, "formation_energy_eV_per_atom": -0.443, "structure_is_from": "the Materials Project"}], "energy_above_that_mixture_meV_per_atom": 39}, "notes_on_the_results": {"notes": ["DFT reaches this structure both by itself and after a learned potential has taken the relaxation's first steps. No distortion of lower symmetry was looked for, except any that an order of spins or orbitals brings, so the crystal may be unstable against one.", "With a gap as narrow as this crystal's, r²SCAN+rVV10 can put the wrong valley lowest, as it does in Ge.", "Through its 3 Se and 1 S, Ag shares corners with 7 Ag (Ag–S/Se–Ag 92 to 115°) and 5 Sn. Through its 2 Se and 2 S, Sn shares corners with 10 Ag and 2 Sn (Sn–S–Sn 114°).", "No moments survive from a start with parallel spins.", "The band gap is indirect, from the zone-boundary point k = (1, 0, 0) to Γ. The least direct gap lies at Γ. Here k is in the reciprocal axes of the conventional cell.", "Spin–orbit coupling changes the gap by at most a third, and on average narrows the direct gaps by under a third of the least one, so the bands are taken not to be inverted by it."]}, "run_times": {"relaxation_and_ground_state": ["The learned potential PET-MAD, first guess at the structure, which DFT may not use (12 atoms): 14 s on 4 vCPUs (AMD EPYC).", "r²SCAN+rVV10 single point, 8 runs (12 atoms): from 11 s (48 k-points) to 40 s (120 k-points) on 4 vCPUs, summing to 3.1 min.", "r²SCAN+rVV10 relaxation, 2 runs (12 atoms, 6 steps): 38 s (36 k-points) and 2.2 min (72 k-points) on 4 vCPUs.", "r²SCAN+rVV10 single point with band energies, 2 runs (12 atoms, 72 k-points): 26 s (bands at 8 k-points) and 32 s (bands at 84 k-points) on 4 vCPUs.", "r²SCAN+rVV10+SOC single point with band energies (12 atoms, 48 k-points, bands at 12 k-points): 52 s on 4 vCPUs (AMD EPYC 9R45).", "r²SCAN+rVV10+SOC single point with band energies (12 atoms, 48 k-points, with a search for the band edges over many further k-points): 4 s on one H100 GPU.", "Together these used 32 vCPU-minutes and 4 s of an H100."]}}